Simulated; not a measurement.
{"property": "migration barrier of a dopant or an impurity", "host": "MgO", "host_structure": "rock-salt", "guest": "Cl", "defect": "interstitial Cl", "charge": -1, "unpaired_electrons": 0, "choice_of_charge": "A rough first look in r²SCAN tried the charges +1 and −1. This one was taken as the lowest of those over part of the gap. It needn't be the stable one at a given Fermi level.", "definition": "The highest point of the lowest path that was found on which the guest can travel without end in at least one direction, counted from the defect's lowest form (a form is a relaxed local minimum), at a fixed charge and spin. As for diffusion in equilibrium, the path needn't pass through that form, though a guest that starts there has to get out of it first. The guest may take a host atom's site while that atom stays beside it (within 3.3 Å for the lowest form, unless the path has a lower one, and about 4.7 Å on the way, or 0.3 Å more in the larger cell). It leaves out the energy to form the defect, and any trapping at others.", "method": "Plane-wave PAW DFT in our DFT code, on the host's r²SCAN lattice, with the supercell fixed and all atoms free. Forms were relaxed from many starts and joined by climbing-image elastic bands, in r²SCAN at 420 eV, in 128 sites with one mean-value k-point. The search then went on from its low forms and hops in 250 sites with the Γ point. In all it took 83 relaxations and 53 bands in r²SCAN. r²SCAN's barrier is from single points on the deciding structures, at 520 eV with one mean-value k-point. HSE06's adds to each of those the change from r²SCAN to HSE06 in the 128-site cell, where both relaxed the forms and the bands. HSE06 had no search of its own. The barrier has no spin polarisation. Single points at 420 eV, with the searches' k-points, then tested the lowest form and the highest saddle against r²SCAN's triplet and, if that lay under 2.5 eV above, against a start with opposite spins. Warnings about magnetism can come from those. A charged cell has a uniform background, and no correction, which would nearly cancel in a barrier. There is no zero-point, thermal, spin–orbit or added dispersion term.", "known_errors": "Against measured barriers of interstitials, r²SCAN missed 13 in covalent semiconductors, mostly silicon, by 0.11 eV on average (at worst 0.75 too low); 5 of H, Li and He in TiO₂, SnO₂ and In₂O₃ by 0.42 eV on average (at worst 1.15 too low); and 10 loosely measured ones, most in nitrides, by 0.43 eV on average (at worst 1.15 too low). HSE06 did about as well. None was of a halogen or in HfO₂, ZrO₂ or Al₂O₃, and a measured barrier can include trapping or be along a harder direction. The search can miss a lower form or path. A second one, with other random starts and twice the effort, moved 3 of 97 barriers by over 0.1 eV. VASP, on the same structures, came within 0.02 eV of 18 r²SCAN barriers of closed-shell defects in hosts with a gap, on average, and 0.11 at worst.", "migration_barrier_eV": {"r2SCAN": 1.01, "HSE06": 0.94}, "r2SCAN_barrier_is_for_travel": "in all three dimensions", "directions": {"about": "These are r²SCAN's as relaxed, and those by extent count from form A. Directions and planes are in the conventional cell, and stand for their equivalents, which together may span more dimensions than one path does. All but the lowest had a lighter search, and so are upper bounds.", "r2SCAN_barriers_by_extent_of_travel_eV": {"in all three dimensions": 1.01}, "if_it_never_rests_on_a_host_site": {"r2SCAN_barrier_eV": 0.66, "from_a_form_whose_r2SCAN_energy_is_eV": 0.99, "which_is": "Cl between the sites. Nearest to the guest are 4 Mg at 2.15 Å and 4 O at 2.35 to 2.36 Å."}}, "path": {"about": "Structures and energies here are r²SCAN's as relaxed, before the final single points, and energies count from form A. A letter stands for all of a form's copies by symmetry, and a hop may be taken either way. Up to five of the lowest forms are listed, with those on the path. Other atoms than those named may lie well off their sites.", "forms": {"A": {"r2SCAN_energy_eV": 0.0, "is": "Cl on a site of O, with a displaced O atom 3.4 Å from it. Nearest to the guest are 6 Mg at 2.34 to 2.40 Å."}, "B": {"r2SCAN_energy_eV": 0.16, "is": "Cl 0.4 Å from a site of O, with a displaced O atom 2.3 Å from it. Nearest to the guest are 3 Mg at 2.17 Å, 1 O at 2.28 Å and 3 Mg at 2.54 Å."}, "C": {"r2SCAN_energy_eV": 0.67, "is": "Cl on a site of O, with a displaced O atom 4.0 Å from it. Nearest to the guest are 6 Mg at 2.27 to 2.45 Å and 1 O at 2.64 Å."}, "D": {"r2SCAN_energy_eV": 0.99, "is": "Cl between the sites. Nearest to the guest are 4 Mg at 2.15 Å and 4 O at 2.35 to 2.36 Å."}}, "hops": [{"hop": 1, "between": ["B", "D"], "largest_moves": "Cl by 1.4 Å and O by 1.3 Å", "r2SCAN_energies_along_it_eV": [0.16, 0.35, 0.84, 1.01, 0.99], "is_the_highest": true}, {"hop": 2, "between": ["B", "C"], "largest_moves": "O by 1.2 Å and Cl by 0.4 Å", "r2SCAN_energies_along_it_eV": [0.16, 0.22, 0.49, 0.76, 0.67]}, {"hop": 3, "between": ["C", "A"], "largest_moves": "O by 1.4 Å", "r2SCAN_energies_along_it_eV": [0.67, 0.75, 0.46, 0.17, 0.0]}], "a_sequence_of_hops_that_repeats": [1, 1, 2, 3, 3, 2], "at_the_highest_saddle": "Nearest to the guest are 4 Mg at 2.13 to 2.23 Å and 4 O at 2.30 to 2.39 Å."}, "r2SCAN_as_relaxed_by_sites_in_the_supercell_eV": {"128": 1.07, "250": 1.01, "128, for the larger cell's form and saddle": 1.07}, "structures": {"about": "The cells are the host's r²SCAN ones. The atoms are those within 4.5 Å of the guest, in Å from it, as r²SCAN relaxed them. The saddle needn't lie beside the lowest form.", "space_group": "Fm-3m (225)", "conventional_cell_ang": [[4.204, 0.0, 0.0], [0.0, 4.204, 0.0], [0.0, 0.0, 4.204]], "supercell_ang": [[0.0, 10.511, 10.511], [10.511, 0.0, 10.511], [10.511, 10.511, 0.0]], "lowest_form": ["Cl 0.00 0.00 0.00", "Mg 0.02 -2.34 0.11", "Mg 2.34 -0.02 0.11", "Mg -2.34 -0.05 0.14", "Mg 0.05 2.34 0.13", "Mg 0.03 -0.03 2.38", "Mg 0.21 -0.21 -2.38", "O -2.10 2.10 0.14", "O 0.05 -2.21 -1.99", "O 2.21 -0.05 -1.99", "O -2.44 -0.27 -1.75", "O 0.27 2.43 -1.75", "O 2.14 -2.14 0.12", "O -2.08 -2.21 0.17", "O 2.21 2.08 0.17", "O -2.08 -0.03 2.22", "O 0.03 2.08 2.22", "O 0.03 -2.13 2.21", "O 2.13 -0.03 2.21", "O -0.96 0.96 -3.08", "Mg -2.03 2.03 -2.00", "Mg -2.12 -2.15 -1.96", "Mg 2.15 2.12 -1.96", "Mg 2.18 -2.18 -2.00", "Mg -2.08 2.08 2.21", "Mg -2.08 -2.14 2.22", "Mg 2.14 2.08 2.22", "Mg 2.13 -2.13 2.21", "O 4.30 -0.04 0.13", "O 0.04 -4.30 0.13", "O 0.03 4.31 0.20", "O -4.31 -0.03 0.20", "O 0.03 -0.03 4.36", "O 0.42 -0.42 -4.34"], "highest_saddle": ["Cl 0.00 0.00 0.00", "Mg 1.09 -1.09 1.48", "Mg 1.08 1.48 -1.09", "Mg -1.48 -1.08 -1.09", "Mg -1.29 1.29 1.29", "O 1.33 -1.33 -1.33", "O 1.11 1.50 1.50", "O -1.50 -1.11 1.50", "O -1.50 1.50 -1.11", "Mg 3.08 -0.92 -0.92", "Mg 0.92 -3.08 -0.92", "Mg 0.92 -0.92 -3.08", "O 3.04 -0.91 1.25", "O 0.91 -3.04 1.25", "O 3.04 1.25 -0.91", "O -1.25 -3.04 -0.91", "O 0.91 1.25 -3.04", "O -1.25 -0.91 -3.04", "Mg 3.01 1.25 1.25", "Mg -1.25 -3.01 1.25", "Mg -1.25 1.25 -3.01", "O 0.91 -0.91 3.40", "O 0.91 3.40 -0.91", "O -3.40 -0.91 -0.91", "Mg 0.91 1.26 3.38", "Mg -1.26 -0.91 3.38", "Mg 0.91 3.38 1.26", "Mg -3.38 -0.91 1.26", "Mg -1.26 3.38 -0.91", "Mg -3.38 1.26 -0.91", "O -1.23 1.23 3.35", "O -1.23 3.35 1.23", "O -3.35 1.23 1.23", "Mg 3.04 -3.04 1.20", "Mg 3.04 1.20 -3.04", "Mg -1.20 -3.04 -3.04", "O 3.11 -3.11 -0.86", "O 3.11 -0.86 -3.11", "O 0.86 -3.11 -3.11"]}, "warnings_in_any_run_including_those_set_aside": {"cutoff_below_recommended": "The cutoff of 420 eV is below the recommended 500 eV.", "neb_end_point": "The last end point is at least 0.747 eV higher than another geometry on the same side of the energy maximum, so the barrier from this end point is underestimated.", "lost_moment": "An atom or the cell lost its initial magnetic moment."}, "run_times": ["a first look at one charge, with several r²SCAN relaxations side by side, in our DFT code (129 atoms): 127 s on 16 vCPUs (AMD EPYC).", "a stretch of the search, which is many r²SCAN relaxations and elastic bands, in our DFT code, 3 runs (129 to 251 atoms): 1,471 to 6,542 s each on 16 vCPUs (AMD EPYC).", "r²SCAN single point, in our DFT code, 2 runs (129 atoms): 27 to 57 s each on 16 vCPUs (AMD EPYC, Intel Xeon).", "r²SCAN single point, at the higher cutoff and on the finer mesh, in our DFT code, 3 runs (251 atoms): 51 to 54 s each on 16 vCPUs (AMD EPYC).", "relaxations in r²SCAN and then in HSE06, in our DFT code, 2 runs (129 atoms): 113 to 118 s each on 16 vCPUs (AMD EPYC).", "elastic bands in r²SCAN and then in HSE06, with their ends' relaxations, in our DFT code (129 atoms): 501 s on 16 vCPUs (AMD EPYC).", "HSE06 single point, in our DFT code (129 atoms): 110 s on 16 vCPUs (AMD EPYC).", "r²SCAN single points that test a closed shell against spin-polarised states, in our DFT code, 3 runs (129 to 251 atoms): 73 to 142 s each on 16 vCPUs (AMD EPYC)."]}